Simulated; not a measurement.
{"formula": "C3H6KO7P", "space_group": "P2_12_12_1", "property": "spin–orbit splittings at the band edges", "method": {"name": "r²SCAN with spin–orbit coupling", "program": "dft", "known_error": "In our tests on 11 semiconductors with no atom heavier than tellurium, r²SCAN's split-off energies were typically 5% under the measured ones (in Carrier and Wei, arXiv:cond-mat/0403409), while its gaps are usually too narrow, and its spin splittings have had only one test against measurement (Sakano et al., arXiv:1205.3005)."}, "notes": ["The bands, and so the gap, were made self-consistent with spin–orbit coupling, with no atom moved.", "Coordinates of k are in the reciprocal axes of the conventional cell.", "The remaining notes are on the crystal's structure and ground state.", "The gap in r²SCAN+rVV10 is typically 20 to 30% too narrow, by our tests."], "values": {"r²SCAN_gap_without_the_coupling_eV": 5.34, "r²SCAN_gap_with_the_coupling_eV": 5.34, "valence_top_at": "near k = (0, 0.25, 0)", "conduction_bottom_at": "Γ", "valence_spin_splitting_meV": 0, "conduction_spin_splitting_meV": 0, "conduction_spin_splitting_coefficient_α_eV_Å": "under 0.05"}, "structure": {"cell": {"a": 7.17, "b": 7.425, "c": 14.395}, "sites": [["K", "4a", 0.1004, 0.0029, 0.1837], ["H", "4a", 0.0652, 0.7125, 0.7018], ["H", "4a", 0.06, 0.5209, 0.9875], ["H", "4a", 0.1033, 0.0937, 0.3818], ["H", "4a", 0.1303, 0.7781, 0.5533], ["H", "4a", 0.1449, 0.8371, 0.9648], ["H", "4a", 0.2148, 0.4306, 0.5349], ["C", "4a", 0.0755, 0.7171, 0.8355], ["C", "4a", 0.2061, 0.7348, 0.9189], ["C", "4a", 0.2032, 0.5583, 0.9713], ["P", "4a", 0.2345, 0.2185, 0.9177], ["O", "4a", 0.0308, 0.1911, 0.8938], ["O", "4a", 0.0903, 0.1865, 0.6544], ["O", "4a", 0.1082, 0.2243, 0.395], ["O", "4a", 0.1266, 0.8753, 0.3573], ["O", "4a", 0.1581, 0.7332, 0.7542], ["O", "4a", 0.2114, 0.5733, 0.411], ["O", "4a", 0.2471, 0.831, 0.5238]], "relaxed_in": "r²SCAN+rVV10", "starting_structure": "a measured one from the Crystallography Open Database"}, "ground_state": {"method": "r²SCAN+rVV10", "program": "dft", "energy_above_hull_meV_per_atom": 125, "magnetic_order": "none"}, "notes_on_the_results": {"notes": ["Without the coupling, neither edge is a threefold level that lies clear of the other bands, so no split-off energy is given.", "Spins at the valence edge: the band's two branches lie within 1 meV of each other. The edge is a valley away from the k-points at which time reversal makes them meet, so it has no linear coefficient.", "Spins at the conduction edge: the band's two branches lie within 1 meV of each other. Near Γ they have no splitting that is linear in k, or one with a coefficient under 0.05 eV Å."]}, "run_times": {"this_property": ["r²SCAN single point, 2 runs (72 atoms): 16 s (18 k-points) and 30 s (48 k-points) on 16 vCPUs (AMD EPYC).", "r²SCAN single point with band energies, 2 runs (72 atoms, 18 k-points): 35 s (bands at 15 k-points) and 37 s (bands at 22 k-points) on 16 vCPUs (AMD EPYC).", "r²SCAN+SOC single point with band energies (72 atoms, 18 k-points, with a search for the band edges over many further k-points): 4.5 min on 16 vCPUs (AMD EPYC).", "Together these used 1.7 vCPU-hours."]}}